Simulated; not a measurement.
{"formula": "C8H14B2F8N2", "space_group": "P2_1/c", "property": "spin–orbit splittings at the band edges", "method": {"name": "r²SCAN with spin–orbit coupling", "program": "dft", "known_error": "In our tests on 11 semiconductors with no atom heavier than tellurium, r²SCAN's split-off energies were typically 5% under the measured ones (in Carrier and Wei, arXiv:cond-mat/0403409), while its gaps are usually too narrow, and its spin splittings have had only one test against measurement (Sakano et al., arXiv:1205.3005)."}, "notes": ["The bands, and so the gap, were made self-consistent with spin–orbit coupling, with no atom moved.", "The crystal has an inversion, which with time reversal keeps every level twofold, so no band's spins are split.", "Coordinates of k are in the reciprocal axes of the conventional cell.", "The remaining notes are on the crystal's structure and ground state.", "In a crystal of molecules, the gap in r²SCAN+rVV10 was typically 35 to 45% narrower than by G₀W₀ in our tests."], "structure": {"cell": {"a": 9.204, "b": 5.946, "c": 13.474, "beta": 121.24}, "sites": [["C", "4e", 0.0572, 0.1326, 0.0948], ["C", "4e", 0.0966, 0.5233, 0.4523], ["C", "4e", 0.3044, 0.0996, 0.5078], ["C", "4e", 0.3161, 0.2253, 0.0937], ["H", "4e", 0.1052, 0.2383, 0.1706], ["H", "4e", 0.1751, 0.5368, 0.4146], ["H", "4e", 0.1989, -0.0142, 0.4842], ["H", "4e", 0.2878, 0.1761, 0.429], ["H", "4e", 0.3442, 0.2006, 0.6755], ["H", "4e", 0.4108, 0.0967, 0.111], ["H", "4e", 0.4229, 0.0049, 0.5501], ["B", "4e", 0.2127, 0.6998, 0.2458], ["N", "4e", 0.151, 0.3934, 0.5461], ["F", "4e", 0.129, 0.6242, 0.1302], ["F", "4e", 0.0934, 0.7092, 0.7693], ["F", "4e", 0.2952, 0.5159, 0.3202], ["F", "4e", 0.3316, 0.636, 0.7619]], "relaxed_in": "r²SCAN+rVV10", "starting_structure": "a measured one from the Crystallography Open Database"}, "values": {"r²SCAN_gap_without_the_coupling_eV": 3.7, "r²SCAN_gap_with_the_coupling_eV": 3.7, "valence_top_at": "zone-boundary point k = (0.5, 0, 0)", "conduction_bottom_at": "zone-boundary point k = (0.5, 0, 0)", "valence_spin_splitting_meV": 0, "valence_spin_splitting_coefficient_α_eV_Å": 0, "conduction_spin_splitting_meV": 0, "conduction_spin_splitting_coefficient_α_eV_Å": 0}, "ground_state": {"method": "r²SCAN+rVV10", "program": "dft", "energy_above_hull_meV_per_atom": 162, "magnetic_order": "none"}, "notes_on_the_results": {"notes": ["Without the coupling, neither edge is a threefold level that lies clear of the other bands, so no split-off energy is given.", "The remaining notes are on the crystal's structure and ground state.", "Its volume ends 7% smaller than in the measured structure from which it began. The calculation leaves out thermal and zero-point expansion."]}, "run_times": {"this_property": ["r²SCAN single point, 2 runs (68 atoms): 11 s (18 k-points) and 31 s (72 k-points) on 16 vCPUs (Intel Xeon).", "r²SCAN single point with band energies, 3 runs (68 atoms, 18 k-points): from 15 s (bands at 17 k-points) to 24 s (bands at 45 k-points) on 16 vCPUs (Intel Xeon), summing to 62 s.", "r²SCAN+SOC single point with band energies (68 atoms, 18 k-points, with a search for the band edges over many further k-points): 41 s on 16 vCPUs (Intel Xeon).", "Together these used 39 vCPU-minutes."]}}